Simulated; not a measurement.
{"formula": "Ag3TiBr2F6", "space_group": "C2/m", "property": "Bader charges", "method": {"name": "r²SCAN, with Bader's analysis of the density", "program": "our DFT code", "known_error": "In our tests on over 100 crystals, our DFT code's and VASP's mean charges of an element differed by 0.01 e in the median, and by about 0.3 e at most, in perchlorates, where our DFT code's match a calculation with all the electrons."}, "notes": ["Sites are numbered by element in the order of the structure's list, and are given only where an element's atoms differ by 0.05 e or more.", "A Bader charge is not an oxidation state: in a salt it's usually smaller, and in an alloy it also counts how the atoms share the space.", "Our own script averages the atoms' charges, and gives any maximum of the density on a bond between two like atoms of a non-metal or metalloid to those atoms.", "Electrons between the atoms, as in an electride, count as an atom's unless the density has a maximum there.", "The remaining notes are on the crystal's structure and ground state.", "Without a U, r²SCAN can turn an insulating oxide or halide with moments into a metal.", "r²SCAN can give a metal moments that are too large, or that the real one lacks, and can choose the wrong order."], "structure": {"cell": {"a": 13.192, "b": 6.443, "c": 4.871, "beta": 88.42}, "sites": [["Ag", "2a", 0, 0, 0], ["Ag", "4f", 0.25, 0.25, 0.5], ["Ti", "2d", 0, 0.5, 0.5], ["Br", "4i", 0.1901, 0, 0.1236], ["F", "4i", 0.3787, 0, 0.7061], ["F", "8j", 0.0562, 0.2898, 0.7179]], "relaxed_in": "r²SCAN", "starting_structure": "a calculated one from the Alexandria database"}, "values": {"mean_charges_e": {"Ag": 0.78, "Ti": 2.54, "Br": -0.31, "F": -0.71}, "charges_of_unlike_sites_e": {"Ag1": 0.92, "Ag2": 0.71}, "mean_basin_volumes_Å3": {"Ag": 18.8, "Ti": 6.5, "Br": 28.7, "F": 14.4}}, "ground_state": {"method": "r²SCAN", "program": "our DFT code", "energy_above_hull_meV_per_atom": 13, "magnetic_order": "ferromagnetic"}, "notes_on_the_results": {"notes": ["The remaining notes are on the crystal's structure and ground state.", "The ground state's Fermi level lies about 0.3 eV below a gap of about 2.6 eV, with 1 hole between them for every 12 atoms."]}, "run_times": {"this_property": ["Our DFT code, r²SCAN single point with Bader charges (12 atoms, 576 k-points, spin-polarised): 79 s on 16 vCPUs (Intel Xeon)."]}}